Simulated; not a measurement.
{"property": "core-level binding energies and their shifts (XPS)", "surface": "chlorinated α-Al₂O₃(0001), with 5.1 terminal Cl and 5.1 bridging OH per nm²", "species": "What this step leaves on the surface.", "step": "First ligand exchange, on chlorinated α-Al₂O₃(0001), with 5.1 terminal Cl and 5.1 bridging OH per nm²: SiH(NMe₂)₃ binds at O–H and loses NMe₂ as HNMe₂", "equation": "O–H* + SiH(NMe₂)₃ → O–SiH(NMe₂)₂* + HNMe₂", "notation": "A star marks what is bound to the surface. NMe₂ is dimethylamido.", "molecules": ["SiH(NMe₂)₃, tris(dimethylamino)silane (3DMAS)", "HNMe₂, dimethylamine"], "structure_from": "r²SCAN+rVV10 in our DFT code relaxed it, after a search with a learned potential. In that functional the step's energy is -0.09 eV, where a negative one is downhill. That doesn't show that the step occurs, and the product may have lower forms.", "series": ["Core levels after a step on several surfaces: SiH(NMe₂)₃ binds at X–H and loses NMe₂ as HNMe₂, changing the surface", "Core levels after a step on chlorinated α-Al₂O₃(0001), with 5.1 terminal Cl and 5.1 bridging OH per nm²: a precursor of Si binds at O–H and loses NMe₂ as HNMe₂, changing the rest of the precursor"], "slab": "The slab was cut from the bulk crystal, with 4 Al–O₃–Al layers, of which the lowest is held. One HCl was split at each outer Al. Its back has the same ending, which is held too. Here its cell has 14 Cl, 56 Al, 84 O, 26 H, Si, 4 C and 2 N in all, on 1.37 nm², which makes 0.73 of the added species per nm².", "definition": "A binding energy is the energy that takes one electron out of that atom's core shell, with the other electrons relaxed and the nuclei held, as in the main line of an X-ray photoelectron spectrum (XPS). It counts from the clean face's vacuum level, with the substrate's own lines held where they are on the clean face, as spectra are aligned in practice. A measured spectrum counts from the sample's Fermi level, and so lies several eV lower, so it's the distances between the lines here, the substrate's included, that compare with one. A shift is this line less the other, so that a positive one is a higher binding energy. Its initial-state part is the change in the depth of the shell's Kohn–Sham level without a hole, and its final-state part is the rest, which is negative where the hole is better screened. Satellites, multiplets and vibrations are left out.", "method": "Plane-wave PAW DFT in VASP 6.6.1, in r²SCAN, HSE06 and PBEsol, all on that one structure, with a cutoff of 450 eV, real-space projectors, Gaussian smearing of 0.05 eV, the Γ point, and the Coulomb kernel cut off across the vacuum. The PAW files are Cl_GW, Al_GW, O, H, Si_GW, C and N_GW. Each energy is the difference of two self-consistent total energies, with and without the hole (ΔSCF). The hole is spherical and has no spin, and the rest of the core is frozen. The runs have no spin. The electron leaves the slab. Our own classical correction turns the thin slab, with a hole in every cell, into a thick solid with one hole. It treats the hole as a charge in a layered dielectric (after Komsa and Pasquarello, Phys. Rev. Lett. 110, 095505, 2013), whose permittivity is the slab's own answer to a field in r²SCAN. With a hole the bands' fillings are held, with few or no empty bands, so VASP's warnings of too few bands and of their order are expected. The energy is minimised until a step gains under 3 meV, or for at most 16 steps (twice, if those still gain over 30), in PBEsol from the ground state's orbitals, and then in each other functional from the last one's. That aims at the state which grows out of the ground state, though where the hole pulls an empty level down, electrons can drift into it. Charges are Bader's, from critic2, and count the hole's own. They're only a rough guide to a shift, since a hole makes its atom's basin swell, and the border between two atoms of one element moves easily. So a species' gain of Bader electrons overstates what the hole draws from the slab, most of all where its atom is bonded to the surface. A bond here is a distance within about 0.4 Å of the sum of two covalent radii. For H that is 0.3 Å, so a line's fragment may be named without an H that bridges to the surface.", "scale": "The calculation gives only differences, so each functional is made to match one measured line of each element, which no shift depends on: Si 2p3/2 at 107.1 eV in SiH4 gas (our estimate from the 107.3 eV that Ozaki et al., 2016 give for Si 2p, which we take for the doublet's centre); N 1s at 405.52 eV in NH3 gas (as given by Jana and Herbert, 2023); C 1s at 290.84 eV in CH4 gas (as given by Wang and Chong, 2025); O 1s at 539.9 eV in H2O gas (as given by Ozaki et al., 2016); Al 2p3/2 at 72.7 eV from the Fermi level in aluminium (as given by Preobrajenski et al., 2021), with HSE06 made to match r²SCAN on AlCl3 gas instead; Cl 2p3/2 at 207.39 eV in HCl gas (as given by Beach, 1985). ", "known_errors": "Our lab check was on OH, water and small molecules on oxides, half of them on TiO₂. r²SCAN missed 14 measured shifts between two lines of one element in one sample by 0.30 eV on average, or 11% of their mean size (HSE06 by 0.31 eV and PBEsol by 0.29 eV), and by 1.1 at most, and had the right sign in 14 of the 14 of 0.2 eV or more. It missed 4 distances between lines of unlike elements by 0.34 eV on average, or 0.16% (HSE06 by 0.26 eV and PBEsol by 0.53 eV), and by 0.5 at most. That met our own marks. It had no case like this one, with such a species on this sort of substrate, so these values' errors may be larger. The scale of Al is set in a metallic crystal, and carries over to other materials less well. On such scales r²SCAN's binding energies of gases were off from measurements by -0.1 to +0.1 eV for Sn, -1.2 to -0.3 eV for Ti, -1.1 to -0.3 eV for Cr, +0.3 to +0.4 eV for Fe and +0.2 to +0.9 eV for Co (at most 0.3%), and no other element was tested. A distance between such a line and another element's has that error too, and shifts between like compounds should be surer. On the molecules by which we chose the PAW files, r²SCAN's shifts differed on average from those of all-electron PySCF, whose whole core relaxes, by 0.18 eV for Si (7%; 6 molecules; 0.11 eV in the final-state part alone), 0.04 eV for N (1%; 8 molecules; 0.02 eV in the final-state part alone), 0.05 eV for C (1%; 10 molecules; 0.03 eV in the final-state part alone), 0.03 eV for O (2%; 8 molecules; 0.05 eV in the final-state part alone), 0.15 eV for Al (6%; 6 molecules; 0.09 eV in the final-state part alone) and 0.09 eV for Cl (3%; 7 molecules; 0.03 eV in the final-state part alone). In tests on a few insulators and semiconductors, a line moved by 0.03 eV on average and 0.16 at most with the holes twice as far apart, at the same coverage (21 holes, in PBEsol); by 0.03 eV on average and 0.10 at most with a thicker slab (9 holes, in PBEsol); by 0.01 eV on average and 0.08 at most with a finer k-mesh (15 holes, in PBEsol); by 0.03 eV on average and 0.13 at most with a cutoff of 600 eV and exact projectors (9 holes, in r²SCAN). Between our thin slabs of one compound, the distance of the substrate's own lines from each other varies by up to about 0.4 eV (0.7 in SrTiO₃). No shift of a surface species from a free molecule was checked against measurements, and such a one also has the error of the face's vacuum level. The lines are for this coverage, and include the field of the species in the other cells. In three PBEsol tests outside metals, a quarter of the coverage moved a line by 0.14 to 0.37 eV, or 14 to 27% of the species' change to the vacuum level. A line also depends on its structure: bonds 0.02 Å shorter moved one molecule's Hf 4f by 0.22 eV.", "not_calculated": "The lines of 1 further sort of atom in or beside the species.", "substrate": {"about": "Its own lines are of a hole on one atom near the clean slab's middle, which is only 6 Å under its outermost atoms, moved by their initial-state shifts to the mean of that element's atoms there.", "binding_energy_eV": {"Al 2p3/2": {"r²SCAN": 81.35, "HSE06": 81.29, "PBEsol": 80.93}, "O 1s": {"r²SCAN": 538.12, "HSE06": 538.08, "PBEsol": 538.04}}, "electronic_permittivity_in_the_slab's_middle_in_r²SCAN": 3.1, "change_of_the_vacuum_level_from_the_clean_face's_in_r²SCAN_eV": -1.21}, "lines": [{"line": "Si 2p3/2", "atom": "Si1", "which_is": "Si in C4H13N2Si, bonded to H and 2 N, and to O of the surface", "atoms_like_it_with_itself": 1, "bond_lengths_ang": {"H": [1.45], "N": [1.68, 1.85], "surface O": [1.68]}, "height_over_the_clean_face's_outermost_heavy_atom_ang": -0.5, "binding_energy_eV": {"r²SCAN": 108.7, "HSE06": 108.78, "PBEsol": 108.45}, "shifts": [{"from": "free SiH(NMe2)3's Si bonded to H and 3 N", "eV": {"r²SCAN": 2.54, "HSE06": 2.57, "PBEsol": 2.36}, "initial-state_part_in_r²SCAN_eV": 3.45, "final-state_part_in_r²SCAN_eV": -0.91}], "in_r²SCAN": {"bader_charge_without_and_with_the_hole_e": [2.97, 2.69], "species'_gain_of_bader_electrons_with_the_hole": 0.3, "correction_for_the_hole's_images_already_included_eV": 2.7}}, {"line": "N 1s", "atom": "N2", "which_is": "N in C4H13N2Si, bonded to 2 C and Si, and to Al of the surface", "atoms_like_it_with_itself": 1, "bond_lengths_ang": {"C": [1.5, 1.5], "Si": [1.85], "surface Al": [1.9]}, "height_over_the_clean_face's_outermost_heavy_atom_ang": -0.4, "binding_energy_eV": {"r²SCAN": 406.72, "HSE06": 406.81, "PBEsol": 406.7}, "shifts": [{"from": "free SiH(NMe2)3's N bonded to 2 C and Si", "eV": {"r²SCAN": 2.97, "HSE06": 3.02, "PBEsol": 2.79}, "initial-state_part_in_r²SCAN_eV": 4.06, "final-state_part_in_r²SCAN_eV": -1.09}], "in_r²SCAN": {"bader_charge_without_and_with_the_hole_e": [-1.63, -1.4], "species'_gain_of_bader_electrons_with_the_hole": 0.18, "correction_for_the_hole's_images_already_included_eV": 2.7}}, {"line": "C 1s", "atom": "C3", "which_is": "C in C4H13N2Si, bonded to 3 H and N", "atoms_like_it_with_itself": 2, "bond_lengths_ang": {"H": [1.09, 1.09, 1.09], "N": [1.45]}, "height_over_the_clean_face's_outermost_heavy_atom_ang": 1.1, "binding_energy_eV": {"r²SCAN": 292.09, "HSE06": 292.11, "PBEsol": 291.94}, "shifts": [{"from": "free SiH(NMe2)3's C bonded to 3 H and N", "eV": {"r²SCAN": 0.96, "HSE06": 0.97, "PBEsol": 0.83}, "initial-state_part_in_r²SCAN_eV": 1.87, "final-state_part_in_r²SCAN_eV": -0.91}], "in_r²SCAN": {"bader_charge_without_and_with_the_hole_e": [0.37, -0.76], "species'_gain_of_bader_electrons_with_the_hole": 0.12, "range_of_the_like_atoms'_initial-state_shifts_from_this_one_eV": [0.0, 0.08], "correction_for_the_hole's_images_already_included_eV": 2.85}}, {"line": "C 1s", "atom": "C4", "which_is": "C in C4H13N2Si, bonded to 3 H and N", "atoms_like_it_with_itself": 2, "bond_lengths_ang": {"H": [1.09, 1.09, 1.09], "N": [1.5]}, "height_over_the_clean_face's_outermost_heavy_atom_ang": 0.3, "binding_energy_eV": {"r²SCAN": 292.51, "HSE06": 292.56, "PBEsol": 292.32}, "shifts": [{"from": "free SiH(NMe2)3's C bonded to 3 H and N", "eV": {"r²SCAN": 1.38, "HSE06": 1.42, "PBEsol": 1.21}, "initial-state_part_in_r²SCAN_eV": 2.45, "final-state_part_in_r²SCAN_eV": -1.07}], "in_r²SCAN": {"bader_charge_without_and_with_the_hole_e": [0.25, -0.82], "species'_gain_of_bader_electrons_with_the_hole": 0.14, "range_of_the_like_atoms'_initial-state_shifts_from_this_one_eV": [0.0, 0.07], "correction_for_the_hole's_images_already_included_eV": 2.74}}, {"line": "N 1s", "atom": "N5", "which_is": "N in C4H13N2Si, bonded to 2 C and Si", "atoms_like_it_with_itself": 1, "bond_lengths_ang": {"C": [1.45, 1.46], "Si": [1.68]}, "height_over_the_clean_face's_outermost_heavy_atom_ang": 0.8, "binding_energy_eV": {"r²SCAN": 405.34, "HSE06": 405.39, "PBEsol": 405.39}, "shifts": [{"from": "free SiH(NMe2)3's N bonded to 2 C and Si", "eV": {"r²SCAN": 1.59, "HSE06": 1.6, "PBEsol": 1.48}, "initial-state_part_in_r²SCAN_eV": 2.53, "final-state_part_in_r²SCAN_eV": -0.94}], "in_r²SCAN": {"bader_charge_without_and_with_the_hole_e": [-1.61, -1.36], "species'_gain_of_bader_electrons_with_the_hole": 0.14, "correction_for_the_hole's_images_already_included_eV": 2.82}}, {"line": "O 1s", "atom": "O6", "which_is": "surface O bonded to 2 Al, and to Si of the species", "atoms_like_it_with_itself": 1, "bond_lengths_ang": {"Al": [1.83, 2.21], "species Si": [1.68]}, "height_over_the_clean_face's_outermost_heavy_atom_ang": -2.0, "binding_energy_eV": {"r²SCAN": 539.19, "HSE06": 539.15, "PBEsol": 539.04}, "shifts": [{"from": "the substrate's own line", "eV": {"r²SCAN": 1.07, "HSE06": 1.07, "PBEsol": 0.99}, "initial-state_part_in_r²SCAN_eV": 1.32, "final-state_part_in_r²SCAN_eV": -0.25}], "in_r²SCAN": {"bader_charge_without_and_with_the_hole_e": [-1.67, -0.97], "correction_for_the_hole's_images_already_included_eV": 2.6}}, {"line": "Al 2p3/2", "atom": "Al7", "which_is": "surface Al bonded to 3 O, and to N of the species", "atoms_like_it_with_itself": 1, "bond_lengths_ang": {"O": [1.72, 1.73, 1.8], "species N": [1.9]}, "height_over_the_clean_face's_outermost_heavy_atom_ang": -2.2, "binding_energy_eV": {"r²SCAN": 81.28, "HSE06": 81.27, "PBEsol": 80.95}, "shifts": [{"from": "the substrate's own line", "eV": {"r²SCAN": -0.07, "HSE06": -0.02, "PBEsol": 0.02}, "initial-state_part_in_r²SCAN_eV": -0.19, "final-state_part_in_r²SCAN_eV": 0.12}], "in_r²SCAN": {"bader_charge_without_and_with_the_hole_e": [2.47, 2.91], "correction_for_the_hole's_images_already_included_eV": 2.56}}, {"line": "Cl 2p3/2", "atom": "Cl8", "which_is": "surface Cl bonded to Al", "atoms_like_it_with_itself": 1, "bond_lengths_ang": {"Al": [2.33]}, "hydrogen_bonds": ["accepted from O, 1.76 Å from the H"], "height_over_the_clean_face's_outermost_heavy_atom_ang": -0.2, "binding_energy_eV": {"r²SCAN": 205.25, "HSE06": 205.21, "PBEsol": 205.19}, "in_r²SCAN": {"bader_charge_without_and_with_the_hole_e": [-0.74, 0.01], "correction_for_the_hole's_images_already_included_eV": 2.65}}, {"line": "Al 2p3/2", "atom": "Al9", "which_is": "surface Al bonded to 5 O", "atoms_like_it_with_itself": 1, "bond_lengths_ang": {"O": [1.8, 1.85, 1.85, 1.88, 1.88]}, "height_over_the_clean_face's_outermost_heavy_atom_ang": -4.1, "binding_energy_eV": {"r²SCAN": 81.48, "HSE06": 81.44, "PBEsol": 81.09}, "shifts": [{"from": "the substrate's own line", "eV": {"r²SCAN": 0.13, "HSE06": 0.15, "PBEsol": 0.15}, "initial-state_part_in_r²SCAN_eV": 0.07, "final-state_part_in_r²SCAN_eV": 0.06}], "in_r²SCAN": {"bader_charge_without_and_with_the_hole_e": [2.5, 2.95], "correction_for_the_hole's_images_already_included_eV": 2.49}}], "agreement_of_the_functionals": {"shifts_whose_sign_they_agree_on": 7, "shifts_whose_sign_they_disagree_on": 0, "other_shifts_within_0.1_eV_of_zero_in_one_or_more": 1, "their_mean_span": "0.14 eV, or 10% of the shifts' mean size"}, "clean_face's_top_atoms'_binding_energies_in_r²SCAN_eV": ["Cl bonded to Al, 0.0 Å deep: 205.65", "Al bonded to 3 O and Cl, 2.1 Å deep: 81.21", "O bonded to H and 3 Al, 2.6 Å deep: 540.58", "Al bonded to 6 O, 3.6 Å deep: 81.09", "O bonded to 3 Al, 2.8 Å deep: 537.76"], "structure": {"about": "In Å, with z along the outward normal. The atoms with lines are numbered, and the rest of the species and the slab's nearest atoms follow.", "cell_ang": [[12.576, 0.0, 0.0], [-6.288, 10.891, 0.0], [0.0, 0.0, 25.0]], "atoms": ["Si1 0.00 0.00 0.00", "N2 -1.13 -1.45 0.10", "C3 2.18 -0.74 1.58", "C4 -0.50 -2.59 0.84", "N5 0.98 0.03 1.37", "O6 0.87 -0.02 -1.44", "Al7 -1.52 -1.88 -1.72", "Cl8 -3.75 -3.99 0.28", "Al9 -0.89 0.70 -3.54", "H -0.88 1.15 0.07", "C -2.31 -0.95 0.89", "H -2.87 -0.22 0.31", "H -1.96 -0.48 1.81", "H -2.95 -1.79 1.14", "H 0.46 -2.85 0.38", "H -1.16 -3.45 0.83", "H -0.31 -2.29 1.87", "C 0.63 0.89 2.49", "H -0.24 1.51 2.26", "H 1.47 1.55 2.73", "H 0.40 0.29 3.38", "H 2.03 -1.54 2.32", "H 2.51 -1.21 0.65", "H 2.99 -0.09 1.93", "O -0.05 -2.57 -2.27", "O -1.87 -0.30 -2.33", "H -3.26 -3.28 -1.25", "O -2.42 1.10 -4.40", "O -2.85 -3.01 -2.17", "Al 2.18 1.26 -1.47", "O 0.38 1.73 -4.41", "O -0.32 -0.91 -4.33", "O -0.99 2.11 -2.30", "Al 1.13 -1.51 -3.05", "Al -5.07 -5.01 -1.35", "Cl -2.90 2.76 0.48", "Cl 3.00 -3.82 0.50", "H 1.10 -4.79 -1.32", "Al -3.45 0.05 -3.16", "Al 0.18 3.16 -3.15", "O 2.67 -1.97 -2.24", "Cl 2.97 2.16 0.33", "Al -2.44 2.77 -1.58", "O 3.54 0.52 -2.26", "H -4.35 1.60 -1.38", "H 4.67 -1.61 -1.33", "O 1.70 2.68 -2.34", "Cl -0.39 -6.37 0.48"]}, "run_times": ["the ground state of a slab in VASP, in PBEsol and then r²SCAN and then HSE06, with its answer to a field (187 atoms): 2,637 s on 16 vCPUs (Intel Xeon).", "a core hole of a slab in VASP, in PBEsol and then r²SCAN and then HSE06, 9 runs (187 atoms): 1,318 to 2,004 s each on 16 vCPUs (AMD EPYC, Intel Xeon)."]}